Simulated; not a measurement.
{"material": "amorphous SiO₂/largely crystalline HfO₂ with an oxide layer of 75% Ba and 25% V", "family": "dipole layers between amorphous silica and largely crystalline hafnia", "design": {"dopant": "V", "codopant": "Ba", "share": 75}, "added_cations_1e14_per_cm2": {"Ba": 5.44, "V": 1.81}, "method": "Learned potentials made this structure. NEP89 quenched the two films, and PET-MAD relaxed them, and then, with every mass set to 25 u, melted the middle of the stack at 5000 K, held it at 3200 K for 4.5 ps, cooled it to 1400 K in 9 ps and then to 100 K, and relaxed it. r²SCAN at 500 eV (PAW, Γ point, dipole correction) then relaxed it for up to 12 steps, towards 0.12 eV/Å. Atoms tagged 0 stayed where the potentials put them, and those tagged 2 moved as one body. The undoped stacks' and crystalline oxides' values were calculated beforehand in the DFT code, with the same PAW files. A threshold shift is the vacuum step of a blank, which is the same stack with a layer of HfO₂, less this stack's.", "check_against_measurements": "This method missed its check: for six elements, differences between mean shifts were 0.32 V off, where 0.25 was allowed and predicting no change gives 0.44. That supports a large change's direction, and not its size. The other quantities are unchecked. No measured shift was compared for Ba. No measured shift was compared for V.", "limits": "There is no silicon channel, gate metal or fixed charge, and the layer was put at the interface by hand. The potentials have no explicit long-range electrostatics. PET-MAD's energies favour large dipoles more than r²SCAN's do, so it probably exaggerates differences between layers. The slab's free faces can set its gap. The melt's height is fixed by an assumed volume for each oxide, which the added thickness mostly repeats.", "note": "This is one small glass. Its step scatters from glass to glass by 0.6 to 1.2 V, depending on the layer, so only the mean of many is a prediction. A state's shares are as the DFT code divides it among the atoms, and another division would give other shares.", "zero_of_the_shifts": "The blank only adds HfO₂ to HfO₂, which should shift nothing, yet its vacuum step lies 0.26 ± 0.05 V from that of the stack with no layer, for an unknown cause. So the zero of these shifts is unsure by about that much, and those from the blank were mostly more negative than the measured ones.", "threshold_shift_of_all_cells_V": {"mean": -1.229, "standard_error": 0.091, "cells": 128, "mean_from_the_stack_with_no_layer": -0.965}, "r2SCAN": {"vacuum_step_hafnia_less_silica_eV": -1.754, "slab_gap_eV": 1.926, "highest_filled_state_shares": {"O": 0.94, "Si": 0.04, "Hf": 0.0, "Ba": 0.02, "V": 0.0}, "lowest_empty_state_shares": {"O": 0.27, "Si": 0.0, "Hf": 0.01, "Ba": 0.01, "V": 0.71}, "threshold_shift_V": 0.838, "largest_force_left_eV_per_angstrom": 0.171, "dopants": {"Ba": {"effective_coordination_number": 4.81, "oxygen_bond_angstrom": 2.683, "share_of_its_oxygens_on_Si": 0.56, "share_of_its_oxygens_on_Hf": 0.28}, "V": {"effective_coordination_number": 3.72, "oxygen_bond_angstrom": 1.708, "share_of_its_oxygens_on_Si": 0.14, "share_of_its_oxygens_on_Hf": 0.29}}, "Si_O_Si_bridges": 44, "oxygens_on_one_Si": 8, "O_O_bonds": 0}, "structure_from_the_learned_potentials": {"cell_angstrom": [10.5, 10.5, 30.0], "elements": "O O O O O O O O O O Si O O Si O Si O Si Si Si O O Si O Si Si O O O O O O O O O Si Si Si Si O O O O Si Si Si Si O O O O O O Si O Si Si Si O Si Si O O O Si O O O O O O O O O Hf O O Hf O O O O Hf Hf O Hf Hf O O O O O O O Hf Hf Hf O O O Hf O O O O Hf O O O O O Hf Hf O O O O Hf O O O Hf Hf O O Hf Hf O O O Hf O Hf O O Hf Hf O Hf O Hf O O O O O O O Ba O O O Ba Ba Ba O O Ba V O Ba O V", "tags": "1111110101100110011011001100011111101000000011001010110101000101010000002122121222221111211211111221122111122212122222112121221122222111112122111111111111111111111", "positions_angstrom": [[9.077, 6.492, 11.195], [5.788, 5.613, 12.538], [9.118, 10.3, 10.834], [1.182, 10.291, 10.48], [7.044, 8.838, 15.419], [0.319, 2.058, 11.156], [4.453, 9.65, 6.808], [8.845, 4.518, 12.933], [8.537, 1.467, 6.36], [0.366, 6.293, 13.144], [5.345, 4.326, 13.39], [7.376, 3.233, 5.047], [0.946, 4.693, 7.048], [2.841, 2.988, 12.514], [5.771, 0.177, 10.632], [6.876, 3.673, 8.97], [5.668, 2.308, 6.572], [9.064, 0.269, 12.425], [0.936, 3.339, 10.407], [7.638, 4.477, 6.088], [7.591, 4.633, 10.05], [7.004, 2.128, 9.409], [7.037, 1.801, 5.832], [3.736, 7.984, 8.867], [1.143, 0.804, 11.76], [10.226, 10.239, 9.639], [4.227, 7.091, 6.46], [0.634, 2.072, 6.64], [2.06, 8.692, 6.942], [0.153, 0.206, 12.896], [2.139, 3.35, 13.929], [3.53, 5.707, 9.978], [8.433, 1.754, 12.737], [2.596, 1.35, 12.261], [8.38, 7.081, 13.715], [10.15, 5.696, 7.072], [7.451, 8.396, 13.966], [1.544, 3.213, 7.378], [5.978, 0.838, 9.219], [6.539, 0.26, 5.455], [0.088, 8.867, 8.774], [5.784, 6.479, 8.437], [7.687, 3.846, 7.586], [4.573, 2.698, 7.698], [5.11, 7.104, 12.368], [4.612, 6.757, 9.545], [0.469, 8.68, 7.192], [9.09, 5.178, 5.947], [8.15, 9.701, 13.195], [5.279, 3.87, 8.612], [5.34, 7.464, 10.811], [10.352, 9.984, 6.416], [2.123, 3.856, 11.373], [8.258, 3.173, 13.652], [9.738, 0.863, 8.547], [9.321, 6.092, 12.82], [5.798, 6.813, 6.83], [9.034, 5.351, 10.05], [4.536, 1.378, 8.653], [9.944, 0.983, 6.946], [3.575, 8.362, 7.278], [6.021, 8.214, 13.161], [6.461, 5.6, 6.001], [4.546, 4.801, 14.677], [6.073, 9.755, 6.671], [4.42, 3.247, 12.505], [9.519, 5.755, 8.565], [6.605, 8.215, 6.519], [3.15, 3.108, 7.037], [6.627, 10.364, 8.087], [1.504, 2.949, 8.965], [10.481, 7.232, 6.675], [4.703, 1.274, 23.136], [3.234, 6.62, 17.402], [1.2, 7.995, 24.526], [1.198, 9.249, 22.942], [8.124, 10.339, 19.402], [6.449, 5.41, 23.425], [4.874, 10.287, 19.279], [1.203, 6.523, 23.138], [6.449, 4.036, 24.896], [8.197, 9.251, 22.943], [9.95, 5.412, 23.425], [4.702, 2.743, 24.527], [6.289, 7.902, 20.618], [1.237, 3.686, 20.815], [9.91, 1.052, 19.597], [1.046, 4.984, 19.203], [8.2, 6.526, 23.135], [9.957, 5.102, 21.329], [4.803, 2.364, 19.191], [1.203, 3.998, 22.946], [6.199, 6.507, 17.594], [6.463, 10.384, 21.346], [2.759, 6.253, 19.212], [1.239, 8.928, 20.758], [2.998, 1.15, 19.528], [2.952, 1.596, 24.953], [2.95, 4.037, 24.904], [3.015, 2.614, 21.006], [8.215, 3.703, 20.823], [9.945, 1.597, 24.953], [2.952, 6.847, 24.953], [6.532, 5.112, 21.243], [8.156, 2.317, 19.186], [6.704, 6.284, 19.402], [8.37, 5.004, 19.23], [6.45, 9.287, 24.901], [8.201, 1.279, 23.127], [4.7, 6.526, 23.134], [2.947, 10.373, 21.233], [9.948, 0.161, 23.426], [4.693, 3.823, 20.822], [6.449, 6.844, 24.952], [9.95, 6.847, 24.951], [4.706, 9.25, 22.94], [4.697, 3.998, 22.944], [2.95, 0.161, 23.425], [2.49, 3.623, 16.607], [9.933, 2.588, 21.022], [1.199, 1.274, 23.142], [4.71, 9.102, 20.882], [4.702, 7.995, 24.525], [9.988, 10.325, 21.24], [2.95, 9.288, 24.894], [8.2, 2.745, 24.522], [6.49, 1.167, 19.737], [6.459, 2.599, 21.128], [8.2, 4.003, 22.94], [6.455, 1.594, 24.95], [8.199, 7.995, 24.527], [9.949, 4.038, 24.897], [6.452, 0.158, 23.425], [2.865, 5.119, 21.236], [1.218, 2.253, 19.294], [9.97, 6.39, 19.784], [8.21, 8.947, 20.812], [9.987, 7.842, 21.213], [1.2, 2.747, 24.53], [4.113, 1.808, 15.25], [2.951, 5.409, 23.43], [9.945, 9.288, 24.898], [1.054, 7.513, 19.265], [8.375, 7.544, 19.308], [1.296, 1.299, 15.66], [3.189, 7.883, 20.455], [4.689, 5.242, 19.392], [8.789, 3.026, 15.126], [1.727, 7.046, 10.968], [3.586, 7.206, 12.877], [1.213, 10.241, 19.252], [2.894, 0.622, 17.555], [2.296, 6.18, 14.882], [5.576, 0.593, 12.904], [10.149, 3.323, 17.043], [10.147, 0.779, 17.571], [10.297, 4.425, 10.434], [5.222, 4.158, 16.945], [1.254, 0.118, 17.114], [6.614, 3.336, 13.681], [5.067, 8.613, 16.837], [1.291, 9.144, 16.489], [2.596, 2.435, 15.429]]}, "structure_after_r2SCAN": {"cell_angstrom": [10.5, 10.5, 30.0], "elements": "O O O O O O O O O O Si O O Si O Si O Si Si Si O O Si O Si Si O O O O O O O O O Si Si Si Si O O O O Si Si Si Si O O O O O O Si O Si Si Si O Si Si O O O Si O O O O O O O O O Hf O O Hf O O O O Hf Hf O Hf Hf O O O O O O O Hf Hf Hf O O O Hf O O O O Hf O O O O O Hf Hf O O O O Hf O O O Hf Hf O O Hf Hf O O O Hf O Hf O O Hf Hf O Hf O Hf O O O O O O O Ba O O O Ba Ba Ba O O Ba V O Ba O V", "tags": "1111110101100110011011001100011111101000000011001010110101000101010000002122121222221111211211111221122111122212122222112121221122222111112122111111111111111111111", "positions_angstrom": [[9.168, 6.342, 11.295], [5.954, 5.411, 12.475], [9.196, 10.196, 10.835], [1.246, 10.309, 10.357], [7.336, 8.555, 15.472], [0.416, 2.024, 11.224], [4.453, 9.65, 6.808], [9.059, 4.249, 13.015], [8.537, 1.467, 6.36], [0.543, 6.043, 13.184], [5.538, 4.135, 13.362], [7.376, 3.233, 5.047], [0.946, 4.693, 7.048], [3.014, 2.799, 12.471], [5.785, 0.122, 10.608], [6.876, 3.673, 8.97], [5.668, 2.308, 6.572], [9.223, 0.053, 12.44], [1.027, 3.3, 10.445], [7.638, 4.477, 6.088], [7.653, 4.59, 10.055], [6.995, 2.126, 9.415], [7.037, 1.801, 5.832], [3.736, 7.984, 8.867], [1.26, 0.724, 11.69], [10.256, 10.232, 9.604], [4.227, 7.091, 6.46], [0.634, 2.072, 6.64], [2.06, 8.692, 6.942], [0.331, 0.032, 12.835], [2.363, 2.969, 13.958], [3.521, 5.704, 9.98], [8.57, 1.505, 12.812], [2.752, 1.188, 12.14], [8.546, 6.783, 13.803], [10.15, 5.696, 7.072], [7.669, 8.134, 13.995], [1.544, 3.213, 7.378], [5.978, 0.838, 9.219], [6.539, 0.26, 5.455], [0.088, 8.867, 8.774], [5.784, 6.479, 8.437], [7.687, 3.846, 7.586], [4.573, 2.698, 7.698], [5.254, 6.902, 12.393], [4.61, 6.752, 9.541], [0.469, 8.68, 7.192], [9.09, 5.178, 5.947], [8.375, 9.422, 13.195], [5.279, 3.87, 8.612], [5.355, 7.381, 10.85], [10.352, 9.984, 6.416], [2.258, 3.742, 11.412], [8.427, 2.92, 13.717], [9.738, 0.863, 8.547], [9.495, 5.837, 12.876], [5.798, 6.813, 6.83], [9.106, 5.293, 10.059], [4.536, 1.378, 8.653], [9.944, 0.983, 6.946], [3.575, 8.362, 7.278], [6.227, 7.964, 13.202], [6.461, 5.6, 6.001], [4.819, 4.592, 14.703], [6.073, 9.755, 6.671], [4.588, 3.087, 12.477], [9.519, 5.755, 8.565], [6.605, 8.215, 6.519], [3.15, 3.108, 7.037], [6.627, 10.364, 8.087], [1.504, 2.949, 8.965], [10.481, 7.232, 6.675], [5.646, -0.123, 23.19], [4.066, 5.381, 17.517], [2.144, 6.598, 24.58], [2.141, 7.852, 22.997], [9.085, 9.018, 19.454], [7.392, 4.014, 23.48], [5.748, 8.946, 19.303], [2.146, 5.127, 23.192], [7.392, 2.639, 24.95], [9.14, 7.854, 22.997], [10.893, 4.015, 23.48], [5.645, 1.347, 24.582], [7.208, 6.55, 20.671], [2.161, 2.34, 20.872], [10.886, -0.278, 19.651], [1.972, 3.677, 19.326], [9.143, 5.13, 23.19], [10.858, 3.732, 21.387], [5.717, 1.022, 19.256], [2.146, 2.601, 23.0], [7.069, 5.43, 17.651], [7.385, 9.033, 21.372], [3.658, 4.937, 19.318], [2.166, 7.61, 20.811], [3.904, -0.17, 19.588], [3.895, 0.199, 25.007], [3.893, 2.64, 24.958], [3.948, 1.254, 21.067], [9.13, 2.364, 20.861], [10.889, 0.2, 25.007], [3.895, 5.45, 25.008], [7.465, 3.75, 21.274], [9.074, 0.996, 19.206], [7.603, 4.987, 19.406], [9.283, 3.676, 19.239], [7.393, 7.89, 24.955], [9.144, -0.118, 23.181], [5.644, 5.129, 23.188], [3.894, 9.026, 21.3], [10.891, -1.236, 23.481], [5.631, 2.475, 20.843], [7.392, 5.448, 25.007], [10.893, 5.45, 25.006], [5.649, 7.853, 22.995], [5.64, 2.602, 22.999], [3.893, -1.236, 23.48], [2.77, 2.801, 16.635], [10.845, 1.227, 21.066], [2.142, -0.123, 23.197], [5.64, 7.765, 20.934], [5.645, 6.598, 24.58], [10.925, 8.97, 21.293], [3.894, 7.891, 24.949], [9.143, 1.348, 24.576], [7.409, -0.168, 19.76], [7.398, 1.23, 21.169], [9.143, 2.606, 22.994], [7.398, 0.197, 25.004], [9.142, 6.599, 24.581], [10.892, 2.642, 24.951], [7.396, -1.238, 23.479], [3.828, 3.751, 21.292], [2.152, 0.95, 19.359], [10.895, 5.061, 19.869], [9.142, 7.611, 20.853], [10.91, 6.492, 21.29], [2.143, 1.35, 24.584], [4.542, 1.493, 15.09], [3.894, 4.012, 23.484], [10.888, 7.892, 24.952], [1.958, 6.205, 19.328], [9.31, 6.216, 19.366], [2.007, 0.395, 15.531], [4.113, 6.546, 20.536], [5.621, 3.913, 19.403], [8.901, 2.676, 15.212], [1.827, 7.052, 11.118], [3.763, 6.951, 12.988], [2.156, 8.947, 19.336], [3.722, -0.486, 17.512], [2.505, 5.751, 14.966], [5.779, 0.319, 12.9], [10.395, 2.127, 17.06], [11.077, -0.401, 17.576], [10.398, 4.396, 10.439], [5.774, 3.386, 16.707], [2.142, -0.833, 16.891], [6.793, 3.135, 13.692], [5.628, 7.481, 16.904], [2.21, 8.185, 16.216], [2.951, 1.865, 15.302]]}, "run_times": ["melt and quench of 2 cells with the learned potential PET-MAD, 64 runs (163 atoms): 2,195 to 5,053 s each on 4 vCPUs (AMD EPYC, Intel Xeon).", "r²SCAN relaxation, 128 runs (163 atoms): 127 to 901 s each on 16 vCPUs (AMD EPYC, Intel Xeon).", "HSE06 single point, 4 runs (163 atoms): 440 to 866 s each on 16 vCPUs (AMD EPYC, Intel Xeon)."]}